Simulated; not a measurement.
{"formula": "Cs2Tl2CdF6", "space_group": "C2/m", "property": "relaxed structure and formation energy", "method": {"name": "r²SCAN", "program": "our DFT code", "known_error": "On oxides and halides in our tests, it missed measured formation enthalpies by 0.07 eV per atom and volumes by 1% on average. Its competing phases and elements may have used any of our builds. Put on one zero, their energies agreed within 0.13 meV per atom in nine of ten, but about one magnetic run in fifty ended in another state."}, "notes": ["A learned potential took the relaxation's first steps, and DFT finished it. No distortion of lower symmetry was looked for, except any that an order of spins or orbitals brings, so the crystal may be unstable against one.", "The values with spin–orbit coupling rest on a further run, with no atom moved. All the others leave it out. In our tests on six compounds, our DFT code and VASP differed by 0.01 eV per atom on average in the coupling's effect on the formation energy.", "The hull is built from a list of measured and predicted phases of these elements, in the same method. Most of those were relaxed by a learned potential and then loosely by DFT, which in a few left the potential's cell as it was.", "Without spin–orbit coupling, which lowers free atoms of Tl, Pb, Bi and Po, the cohesive energy is too high.", "A label such as F1 counts that element's sites, in the structure's order.", "The formation energy is relative to bcc Cs, hcp Tl, hcp Cd and F₂ molecules.", "Our list of phases has no other structure of this formula, so none was compared.", "Without spin–orbit coupling, the gap in r²SCAN of a halide of Tl or Pb is typically about 10% too narrow.", "With spin–orbit coupling a gap in r²SCAN is usually too narrow, so it needn't be nearer the real one than the gap without."], "values": {"formation_energy_eV_per_atom": -2.376, "energy_above_hull_meV_per_atom": 79, "cohesive_energy_eV_per_atom": 3.46, "band_gap_eV": 4.25, "gap_is_direct": false, "least_direct_gap_eV": 4.34, "density_g_per_cm3": 5.54, "volume_Å3_per_atom": 24.53, "magnetic_order": "none", "formation_energy_with_spin_orbit_eV_per_atom": -2.344, "band_gap_with_spin_orbit_eV": 4.09, "least_direct_gap_with_spin_orbit_eV": 4.21, "dimensions_of_bonding": 3, "is_polar": false, "nearest_neighbours_Å": {"Cd–F": 2.22, "Tl–F": 2.53, "Cs–F": 2.92}, "neighbours": {"Cs": "6 F (2 at 2.92, 2 at 2.96 and 2 at 3.17 Å)", "Tl": "4 F (2 at 2.53 and 2 at 2.64 Å) [TlF₄, all to one side, with angles of 74, 83, 97 and 168°]", "Cd": "6 F (4 at 2.22 and 2 at 2.32 Å) [CdF₆ octahedron, angles 86 to 94°]", "F1": "1 Cd at 2.32 Å, 2 Tl at 2.53 Å and 2 Cs at 3.17 Å", "F2": "1 Cd at 2.22 Å, 1 Tl at 2.64 Å and 2 Cs at 2.92 and 2.96 Å"}, "shortest_distances_of_other_pairs_Å": {"Tl–Cd": 3.72, "Tl–Tl": 3.8, "Cs–Cs": 3.83, "Cs–Tl": 3.92}, "lowest_mixture_of_other_formulas": [{"formula": "Cs2CdF4", "space_group": "I4/mmm", "share_of_atoms": 0.636, "formation_energy_eV_per_atom": -2.783, "structure_is_by_analogy": true}, {"formula": "TlF", "space_group": "Pbcm", "share_of_atoms": 0.364, "formation_energy_eV_per_atom": -1.882, "structure_is_from": "the Materials Project"}], "energy_above_that_mixture_meV_per_atom": 79}, "structure": {"cell": {"a": 7.208, "b": 12.156, "c": 6.392, "beta": 105.51}, "sites": [["Cs", "4g", 0, 0.3426, 0], ["Tl", "4h", 0, 0.1564, 0.5], ["Cd", "2a", 0, 0, 0], ["F", "4i", 0.1689, 0, 0.7373], ["F", "8j", 0.1773, 0.1335, 0.1908]], "relaxed_in": "r²SCAN", "before_relaxation": {"source": "a calculated one from the Alexandria database", "space_group": "C2/m", "cell": {"a": 7.296, "b": 12.321, "c": 6.575, "beta": 104.56}, "sites": [["Cs", "4g", 0, 0.3422, 0], ["Tl", "4h", 0, 0.1532, 0.5], ["Cd", "2a", 0, 0, 0], ["F", "4i", 0.1748, 0, 0.7417], ["F", "8j", 0.1752, 0.1347, 0.189]]}}, "notes_on_the_results": {"notes": ["Through its 4 F, Tl shares edges with 1 Tl and 2 Cd. Through its 6 F, Cd shares edges with 4 Tl. That count leaves out Cs.", "No moments survive from a start with parallel spins.", "The band gap is indirect, from the zone-boundary point k = (0, 0, 0.5) to a point near k = (0.67, 0, −0.05). The least direct gap lies at the zone-boundary point k = (0, 0, 0.5). Here k is in the reciprocal axes of the conventional cell."]}, "run_times": {"relaxation_and_ground_state": ["The learned potential PET-MAD, first guess at the structure, which DFT may not use (11 atoms): 13 s on 4 vCPUs (Intel Xeon).", "Our DFT code, r²SCAN single point, 3 runs (11 atoms): from 7 s (3×3×3 k-mesh) to 26 s (135 k-points) on 4 vCPUs (Intel Xeon), summing to 52 s.", "Our DFT code, r²SCAN relaxation (11 atoms, 36 k-points, 5 steps): 20 s on 4 vCPUs (Intel Xeon).", "Our DFT code, r²SCAN single point with band energies, 3 runs (11 atoms, 36 k-points): from 9 s (bands at 11 k-points) to 23 s (bands at 66 k-points) on 4 vCPUs (Intel Xeon), summing to 45 s.", "Our DFT code, r²SCAN+SOC single point with band energies, 2 runs (11 atoms, 3×3×3 k-mesh): 9 s (with a search for the band edges over many further k-points) and 12 s (bands at 11 k-points) on 16 vCPUs (Intel Xeon).", "Together these used 14 vCPU-minutes."]}}